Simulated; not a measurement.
{"formula": "NbWMo", "space_group": "C2/m", "property": "optical response and colour of a metal", "method": {"name": "r²SCAN", "program": "dft", "known_error": "In our tests on 21 metals, its reflectance near 633 nm missed the measured one by 4 percentage points in the median, but by 19 to 28 in copper, TiN and AuAl₂, and in an earlier test by 38 in VN."}, "notes": ["The spectrum is that of independent particles, without local fields or spin–orbit coupling. The free electrons' damping isn't calculated, but taken as 0.1 eV. The transitions between bands are smeared by 0.1 eV, and their lifetimes, which would smooth peaks and dips, are left out.", "A reflectance is a flat surface's at normal incidence, and the colour is that of its mirror reflection in daylight. They and ε are means over polarisations. The film is free-standing and has that mean ε, and the sunlight is AM1.5G. The sphere is far smaller than the wavelength, and a value for a range is a mean over photon energy.", "The lowest plasmon is taken as the first energy at which ε₁ rises through zero with an ε₂ under 2, or under 5 if that zero is sharp. The strongest peak of energy loss can lie far higher. Over 8 eV ε₁ often grazes zero, so the plasmon can be many eV wide, and another zero could have counted. Its energy hasn't been tested against measurement."], "caution": "The crystal's structure or ground state is in some doubt; see the notes after the results.", "values": {"unscreened_plasma_energy_of_free_electrons_eV": 7.27, "least_unscreened_plasma_energy_over_polarisations_eV": 7.16, "polarisation_of_plasmon_and_onset": "none, as they are those of the mean ε", "lowest_plasmon_eV": 10.72, "interband_onset_eV": null, "reflectance_percent": {"450 nm": 60, "550 nm": 57, "633 nm": 59, "650 nm": 60}, "permittivity_at_633_nm": {"ε1": -2.5, "ε2": 25}, "interband_ε2": {"0.5 eV": 37, "0.75 eV": 35, "1 eV": 37, "1.25 eV": 36, "1.5 eV": 31, "2 eV": 25, "3 eV": 21, "5 eV": 24}, "plasmonic_quality_−ε1/ε2_at_633_nm": 0.1, "colour_CIELAB": {"L*": 80, "a*": 3, "b*": -1, "C*": 3}, "sunlight_absorbed_by_an_opaque_piece_percent": 34, "daylight_through_a_10_nm_film_percent": 17, "width_of_hyperbolic_range_eV": 0.0, "absorption_of_a_small_sphere_in_water_um2_per_um3": {"400 to 700 nm": 11, "700 to 1350 nm": 3.9}, "mean_interband_ε2_from_800_to_2500_nm": 35}, "structure": {"cell": {"a": 9.599, "b": 4.521, "c": 5.559, "beta": 125.28}, "sites": [["Nb", "4i", 0.1683, 0, 0.0822], ["W", "4i", 0.1643, 0, 0.5772], ["Mo", "4i", 0.4968, 0, 0.7463]], "relaxed_in": "r²SCAN", "starting_structure": "a calculated one from the Alexandria database"}, "ground_state": {"method": "r²SCAN", "program": "dft", "energy_above_hull_meV_per_atom": 37, "magnetic_order": "none"}, "notes_on_the_results": {"notes": ["The free electrons' plasma energy is 7.27 eV (7.4 at 14° from c, 7.3 along b and 7.2 at 21° from a). The mean ε₁ first rises through zero at 2.24 eV, but with an ε₂ of 24 that is too damped to count as a plasmon. The lowest zero that is sharp, or has little loss, is the plasmon at 10.72 eV.", "Up to 8 eV, the mean ε₂ of the transitions between bands has a local peak of 24 at 4.9 eV. It is already over 1 at 0.3 eV, the lowest energy that is looked at, so no onset is given. A clear window, in which it stays under 1 just above the plasmon, is looked for only where the plasmon lies under 5 eV.", "At 633 nm, depending on the polarisation, the reflectance runs from 58 to 60%, a contrast of 2 points.", "The absorption of a small sphere of it in water has no strong, clear peak between 0.5 and 5 eV, but rises to 22 μm² per μm³ by 5 eV. The sphere's plasmon needs ε₁ near −3.5 and a small ε₂.", "From 3.40 eV to 3.62 eV, ε₁ is negative for one polarisation and positive for another, and that is the widest of several such stretches. But to count as hyperbolic it has to be larger in size than ε₂ in both, and no such range is 0.05 eV wide. Within that stretch it comes nearest at 3.48 eV, where ε is −0.70 + 17i along c and 0.70 + 16i along b.", "The remaining notes are on the crystal's structure and ground state.", "Another structure of this formula, one from Alexandria in space group I4mm, lies 23 meV per atom below the crystal."]}, "run_times": {"this_property": ["r²SCAN single point with independent-particle optics (6 atoms, 576 k-points, 144-point k-mesh for the optics, 103 bands, k·p interpolation between the k-points): 2.1 min on 4 vCPUs (Intel Xeon)."]}}